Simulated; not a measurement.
{"formula": "Al0.633Sc0.367N", "space_group": "P6_3mc", "property": "random alloy", "of": {"alloy": "Al1-xScxN", "x": 0.367}, "method": {"name": "r²SCAN on a special quasirandom cell of 120 atoms, at 0 K and without the entropy of mixing; the gap is HSE06's without spin–orbit coupling, self-consistent on one k-point, plus what a dense mesh adds in the end members, and with degenerate band edges averaged", "program": "The DFT code, and icet 4.0 for the arrangement", "known_error": "In our tests on 14 alloys of tetrahedral semiconductors, the gap (with spin–orbit coupling, where that was calculated) was on average 0.2 eV narrower than the measured one (mostly at low temperature)."}, "notes": ["The distances are means over each shared site's 4 nearest atoms.", "The formation energy is relative to fcc Al, hcp Sc (ferromagnetic in r²SCAN, unlike the real metal; the moments lower it by about 40 meV per atom) and N₂ molecules.", "Our list of phases has no other structure of this formula, so none was compared."], "values": {"band_gap_eV": 4.55, "band_gap_with_spin_orbit_eV": 4.55, "gap_type": null, "bowing_at_this_x_eV": null, "end_members_gaps_in_this_structure_eV": {"AlN": 5.6}, "mixing_energy_meV_per_atom": 121.8, "interaction_parameter_eV_per_shared_site": 1.049, "formation_energy_eV_per_atom": -1.666, "density_g_per_cm3": 3.39, "volume_Å3_per_atom": 11.66, "volume_above_vegards_law_percent": 1.3, "mean_nearest_neighbour_distances_Å": {"Al–N": 1.91, "Sc–N": 2.08}}, "structure": {"cell": {"a": 3.287, "c": 4.986}, "sites": [[{"Al": 0.633, "Sc": 0.367}, "2b", "1/3", "2/3", 0], ["N", "2b", "1/3", "2/3", 0.3978]], "relaxed_in": "r²SCAN", "starting_structure": "one between the relaxed AlN and ScN, both begun in the structure of AlN, which is a measured one from the Crystallography Open Database"}, "ground_state": {"method": "r²SCAN", "program": "dft", "energy_above_hull_meV_per_atom": 166}, "notes_on_the_results": {"notes": ["The conduction bottom has only 27% of its weight at K, unlike an end member's, so the gap counts as neither direct nor indirect. It may be narrower in a larger cell.", "The bowing has no value, since the end members' structures differ too much. Taken as they stand, the gaps would give 0.05 eV.", "That figure is of the gap from Γ to K, which is 6.34 eV in AlN and 1.48 in ScN.", "In the form that it relaxes to, ScN has a gap of 1.48 eV.", "ScN relaxes far from this structure, into space group P6_3/mmc, and the mixing energy and Vegard's law are taken from that form.", "Among measured and predicted phases the hull is of AlN (P6_3mc) and ScN (Fm-3m), and lies 44 meV per atom below those end members.", "The structure is the supercell's average, in AlN's symmetry, and the atoms lie up to 0.32 Å from its sites. A learned potential took the relaxation's first steps, and DFT finished it."]}, "run_times": {"this_property": ["r²SCAN single point, 9 runs (4 atoms): from 4 s (320 k-points, spin-polarised) to 11 s (144 k-points, spin-polarised) on 4 vCPUs (Intel Xeon), summing to 63 s.", "r²SCAN relaxation, 6 runs (4 atoms): from 5 s (320 k-points, 5 steps) to 11 s (448 k-points, 4 steps) on 4 vCPUs (Intel Xeon), summing to 49 s.", "r²SCAN relaxation (120 atoms, 2×2×2 k-mesh, 5 steps): 53 s on 16 vCPUs (AMD EPYC).", "r²SCAN single point with band energies, 6 runs (4 atoms): from 3 s (30 k-points, bands at 2 k-points) to 10 s (567 k-points, bands at 202 k-points) on 4 vCPUs (Intel Xeon), summing to 37 s.", "r²SCAN single point with band energies (120 atoms, 1 k-point, bands at 2 k-points): 11 s on 16 vCPUs (AMD EPYC).", "The learned potential PET-MAD, first guess at the structure, which DFT may not use (4 atoms): 15 s on 4 vCPUs (AMD EPYC).", "The learned potential PET-MAD, relaxations of the shaken end members, with the choice of their supercell (120 atoms): 85 s on 4 vCPUs (AMD EPYC).", "HSE06 single point with band energies, 4 runs (4 atoms, bands at 2 k-points): from 4 s (144 k-points) to 8 s (384 k-points) on 16 vCPUs (Intel Xeon), summing to 24 s.", "icet and the learned potential PET-MAD, search for a special quasirandom structure, and its relaxation to start DFT from (120 atoms): 86 s on 4 vCPUs (Intel Xeon).", "r²SCAN+SOC single point with band energies, 2 runs (4 atoms, 30 k-points, bands at 2 k-points): 4 to 6 s each on 4 vCPUs (Intel Xeon).", "HSE06 single point with unfolded bands (120 atoms, 1 k-point, bands at 2 k-points): 6.4 min on 16 vCPUs (AMD EPYC).", "Together these used 2.5 vCPU-hours.", "Its runs, timed or not, include those on its pure end members."]}}